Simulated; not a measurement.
{"material": "amorphous Nb₀.₉Dy₀.₁O₁.₇₅N₀.₄₄ on 4H-SiC", "family": "amorphous insulators on GaN and silicon carbide", "design": {"channel": "4H-SiC", "host": "Nb", "guest": "Dy", "share": 0.1, "nitrogen": 0.2}, "what": "one periodic stack of amorphous Nb₀.₉Dy₀.₁O₁.₇₅N₀.₄₄ and 4H-SiC(0001), with two interfaces", "formula": "Dy3Nb27C120H24N16O60Si120", "method": "Quenched from the melt with the learned potential PET-MAD, and partly relaxed in r²SCAN (our DFT code) with the channel's inner planes held. The barriers use this stack's line-up, HSE06 edges for the channel, and dielectric-dependent PBE0 edges for the vibrating glass. The channel is two mirrored halves, whose backs are capped with hydrogen and face each other across a gap.", "check_against_measurements": {"summary": "Barriers for holes were compared with 18 photoemission values from three groups, mostly of simple oxides on GaN. A change of insulator within one group's values was 0.63 eV off, against 1.03 eV for predicting no change, but among the metal oxides alone it was hardly better than predicting no change. Barriers for electrons failed the same check (1.6 eV off, no better than no change), and oxynitrides, the interface's own dipole and the other properties are unchecked.", "properties": {"barrier for holes": {"bar": "missed, with an error in a change of 0.63 eV, where 0.5 was allowed and predicting no change gives 1.03", "least_change_taken_as_resolved": "0.65 eV"}}, "failed": {"barrier for electrons": "an error in a change of 1.63 eV, against a bar of 0.50 and 1.60 for predicting no change"}}, "known_limit": "Against 12 measured cases on GaN and SiC, ten of this method's conduction edges were within about 0.8 eV, as often high as low. MgO's was about 3 eV too low, and that of an oxide of Al and Ti 1.5 eV too high. So a change in the barrier for electrons between insulators was no better than predicting none. Where our DFT code holds a lanthanide's 4f shell in the core, it uses pslibrary's PAW files with an added f projector. That projector was set by agreement with VASP, so a repeat in VASP isn't wholly independent.", "caveats": ["The learned potential treated Dy as Y. DFT has Dy with its 4f shell in the core, so the edges leave out any 4f levels.", "By our own rule, a cell is partly crystallised if its cations' strongest Bragg peak is over half a perfect crystal's. Glassy ones have 0.15 to 0.4 of it, and some lie between.", "The hybrid's gaps of these glasses can miss those of real films by about 2 eV either way. Silica's is 9.9 eV against a measured 8.9 (Afanas'ev and Stesmans, 2000), and MgO's barriers on GaN are 2.3 eV for holes and 0.1 for electrons, against a measured 1.2 and 2.8 (Supardan and colleagues, 2019)."], "quench_ps": 13.8, "partly_crystallised": false, "strongest_bragg_peak_of_the_cations": 0.494, "barriers_ev": {"electrons": -0.423, "holes": 1.068}, "r2scan_gap_at_one_k_point_ev": 1.863, "largest_force_left_ev_angstrom": 0.534, "structure_from_learned_potential": {"lattice_angstrom": [[9.228, 5.328, 0.0], [-9.228, 5.328, 0.0], [0.0, 0.0, 46.861]], "sites_fractional": [["Si", 0.0003, 0.5025, 0.5838], ["Si", 0.1682, 0.8367, 0.5852], ["Si", 0.9985, 0.0058, 0.5862], ["Si", 0.164, 0.3337, 0.5846], ["Si", 0.335, 0.6718, 0.5861], ["Si", 0.3355, 0.1727, 0.5855], ["Si", 0.5017, 0.5028, 0.5854], ["Si", 0.6639, 0.834, 0.5852], ["Si", 0.4944, 0.9992, 0.5857], ["Si", 0.667, 0.3422, 0.5837], ["Si", 0.8358, 0.6724, 0.5833], ["Si", 0.8299, 0.1675, 0.5855], ["C", 0.1679, 0.6694, 0.5718], ["C", 0.3323, 0.0035, 0.5717], ["C", 0.1664, 0.1687, 0.5718], ["C", 0.333, 0.5028, 0.5727], ["C", 0.499, 0.8363, 0.5716], ["C", 0.4998, 0.3377, 0.5707], ["C", 0.6669, 0.6689, 0.5713], ["C", 0.8311, 0.0011, 0.572], ["C", 0.663, 0.1693, 0.5728], ["C", 0.8355, 0.5049, 0.5707], ["C", 0.0023, 0.8397, 0.5724], ["C", 0.998, 0.3342, 0.5715], ["Si", 0.1674, 0.6673, 0.5313], ["Si", 0.3332, 0.0007, 0.5314], ["Si", 0.1666, 0.1667, 0.5314], ["Si", 0.3334, 0.5006, 0.5316], ["Si", 0.4997, 0.8339, 0.5313], ["Si", 0.4996, 0.3341, 0.5309], ["Si", 0.6664, 0.6668, 0.5311], ["Si", 0.8329, 0.0001, 0.5315], ["Si", 0.6656, 0.1666, 0.5316], ["Si", 0.8336, 0.5007, 0.5306], ["Si", 0.0007, 0.8351, 0.5314], ["Si", 0.9996, 0.3331, 0.5311], ["C", 0.1667, 0.5, 0.5178], ["C", 0.3333, 0.8333, 0.5178], ["C", 0.1667, 1.0, 0.5178], ["C", 0.3333, 0.3333, 0.5178], ["C", 0.5, 0.6667, 0.5178], ["C", 0.5, 0.1667, 0.5178], ["C", 0.6667, 0.5, 0.5178], ["C", 0.8333, 0.8333, 0.5178], ["C", 0.6667, 1.0, 0.5178], ["C", 0.8333, 0.3333, 0.5178], ["C", 0.0, 0.6667, 0.5178], ["C", 0.0, 0.1667, 0.5178], ["Si", 0.1667, 0.5, 0.4773], ["Si", 0.3333, 0.8333, 0.4773], ["Si", 0.1667, 1.0, 0.4773], ["Si", 0.3333, 0.3333, 0.4773], ["Si", 0.5, 0.6667, 0.4773], ["Si", 0.5, 0.1667, 0.4773], ["Si", 0.6667, 0.5, 0.4773], ["Si", 0.8333, 0.8333, 0.4773], ["Si", 0.6667, 1.0, 0.4773], ["Si", 0.8333, 0.3333, 0.4773], ["Si", 0.0, 0.6667, 0.4773], ["Si", 0.0, 0.1667, 0.4773], ["C", 0.1667, 0.6667, 0.4639], ["C", 0.3333, 0.0, 0.4639], ["C", 0.1667, 0.1667, 0.4639], ["C", 0.3333, 0.5, 0.4639], ["C", 0.5, 0.8333, 0.4639], ["C", 0.5, 0.3333, 0.4639], ["C", 0.6667, 0.6667, 0.4639], ["C", 0.8333, 0.0, 0.4639], ["C", 0.6667, 0.1667, 0.4639], ["C", 0.8333, 0.5, 0.4639], ["C", 0.0, 0.8333, 0.4639], ["C", 0.0, 0.3333, 0.4639], ["Si", 0.1667, 0.6667, 0.4236], ["Si", 0.3333, 0.0, 0.4236], ["Si", 0.1667, 0.1667, 0.4236], ["Si", 0.3333, 0.5, 0.4236], ["Si", 0.5, 0.8333, 0.4236], ["Si", 0.5, 0.3333, 0.4236], ["Si", 0.6667, 0.6667, 0.4236], ["Si", 0.8333, 0.0, 0.4236], ["Si", 0.6667, 0.1667, 0.4236], ["Si", 0.8333, 0.5, 0.4236], ["Si", 0.0, 0.8333, 0.4236], ["Si", 0.0, 0.3333, 0.4236], ["C", 1.0, 0.5, 0.4103], ["C", 0.1667, 0.8333, 0.4103], ["C", 0.0, 0.0, 0.4103], ["C", 0.1667, 0.3333, 0.4103], ["C", 0.3333, 0.6667, 0.4103], ["C", 0.3333, 0.1667, 0.4103], ["C", 0.5, 0.5, 0.4103], ["C", 0.6667, 0.8333, 0.4103], ["C", 0.5, 1.0, 0.4103], ["C", 0.6667, 0.3333, 0.4103], ["C", 0.8333, 0.6667, 0.4103], ["C", 0.8333, 0.1667, 0.4103], ["Si", 1.0, 0.5, 0.3699], ["Si", 0.1667, 0.8333, 0.3699], ["Si", 0.0, 0.0, 0.3699], ["Si", 0.1667, 0.3333, 0.3699], ["Si", 0.3333, 0.6667, 0.3699], ["Si", 0.3333, 0.1667, 0.3699], ["Si", 0.5, 0.5, 0.3699], ["Si", 0.6667, 0.8333, 0.3699], ["Si", 0.5, 1.0, 0.3699], ["Si", 0.6667, 0.3333, 0.3699], ["Si", 0.8333, 0.6667, 0.3699], ["Si", 0.8333, 0.1667, 0.3699], ["C", 0.1667, 0.6667, 0.3564], ["C", 0.3333, 0.0, 0.3564], ["C", 0.1667, 0.1667, 0.3564], ["C", 0.3333, 0.5, 0.3564], ["C", 0.5, 0.8333, 0.3564], ["C", 0.5, 0.3333, 0.3564], ["C", 0.6667, 0.6667, 0.3564], ["C", 0.8333, 0.0, 0.3564], ["C", 0.6667, 0.1667, 0.3564], ["C", 0.8333, 0.5, 0.3564], ["C", 0.0, 0.8333, 0.3564], ["C", 0.0, 0.3333, 0.3564], ["H", 0.1667, 0.6667, 0.3336], ["H", 0.3333, 0.0, 0.3336], ["H", 0.1667, 0.1667, 0.3336], ["H", 0.3333, 0.5, 0.3336], ["H", 0.5, 0.8333, 0.3336], ["H", 0.5, 0.3333, 0.3336], ["H", 0.6667, 0.6667, 0.3336], ["H", 0.8333, 0.0, 0.3336], ["H", 0.6667, 0.1667, 0.3336], ["H", 0.8333, 0.5, 0.3336], ["H", 0.0, 0.8333, 0.3336], ["H", 0.0, 0.3333, 0.3336], ["Si", 0.0023, 0.5039, 0.9999], ["Si", 0.1682, 0.8397, 0.0005], ["Si", 0.0002, 0.001, 0.0012], ["Si", 0.1687, 0.3356, 0.9996], ["Si", 0.3387, 0.6682, 0.0002], ["Si", 0.3328, 0.166, 0.9983], ["Si", 0.4984, 0.4949, 0.9981], ["Si", 0.6694, 0.8345, 0.0008], ["Si", 0.5033, 0.9991, 0.9985], ["Si", 0.6718, 0.3316, 0.999], ["Si", 0.8347, 0.6653, 0.9998], ["Si", 0.8334, 0.1634, 0.0003], ["C", 0.1705, 0.6705, 0.0125], ["C", 0.3378, 0.003, 0.0127], ["C", 0.1682, 0.1682, 0.0133], ["C", 0.3352, 0.4999, 0.0132], ["C", 0.5026, 0.8343, 0.0139], ["C", 0.5024, 0.3312, 0.0118], ["C", 0.6656, 0.6638, 0.0121], ["C", 0.8347, 0.9999, 0.0144], ["C", 0.668, 0.1652, 0.0131], ["C", 0.8342, 0.4993, 0.0136], ["C", 0.9992, 0.8334, 0.014], ["C", 0.0008, 0.3343, 0.0123], ["Si", 0.1675, 0.6675, 0.0534], ["Si", 0.3347, 0.001, 0.0533], ["Si", 0.1673, 0.1672, 0.0536], ["Si", 0.3339, 0.4999, 0.0535], ["Si", 0.5004, 0.8338, 0.0538], ["Si", 0.5004, 0.3328, 0.0529], ["Si", 0.666, 0.6656, 0.0531], ["Si", 0.8334, 0.0, 0.0542], ["Si", 0.6665, 0.1662, 0.0534], ["Si", 0.8332, 0.4996, 0.0536], ["Si", 0.9996, 0.8332, 0.0539], ["Si", 0.0001, 0.3335, 0.0533], ["C", 0.1667, 0.5, 0.067], ["C", 0.3333, 0.8333, 0.067], ["C", 0.1667, 1.0, 0.067], ["C", 0.3333, 0.3333, 0.067], ["C", 0.5, 0.6667, 0.067], ["C", 0.5, 0.1667, 0.067], ["C", 0.6667, 0.5, 0.067], ["C", 0.8333, 0.8333, 0.067], ["C", 0.6667, 1.0, 0.067], ["C", 0.8333, 0.3333, 0.067], ["C", 0.0, 0.6667, 0.067], ["C", 0.0, 0.1667, 0.067], ["Si", 0.1667, 0.5, 0.1075], ["Si", 0.3333, 0.8333, 0.1075], ["Si", 0.1667, 1.0, 0.1075], ["Si", 0.3333, 0.3333, 0.1075], ["Si", 0.5, 0.6667, 0.1075], ["Si", 0.5, 0.1667, 0.1075], ["Si", 0.6667, 0.5, 0.1075], ["Si", 0.8333, 0.8333, 0.1075], ["Si", 0.6667, 1.0, 0.1075], ["Si", 0.8333, 0.3333, 0.1075], ["Si", 0.0, 0.6667, 0.1075], ["Si", 0.0, 0.1667, 0.1075], ["C", 0.1667, 0.6667, 0.1209], ["C", 0.3333, 0.0, 0.1209], ["C", 0.1667, 0.1667, 0.1209], ["C", 0.3333, 0.5, 0.1209], ["C", 0.5, 0.8333, 0.1209], ["C", 0.5, 0.3333, 0.1209], ["C", 0.6667, 0.6667, 0.1209], ["C", 0.8333, 0.0, 0.1209], ["C", 0.6667, 0.1667, 0.1209], ["C", 0.8333, 0.5, 0.1209], ["C", 0.0, 0.8333, 0.1209], ["C", 0.0, 0.3333, 0.1209], ["Si", 0.1667, 0.6667, 0.1612], ["Si", 0.3333, 0.0, 0.1612], ["Si", 0.1667, 0.1667, 0.1612], ["Si", 0.3333, 0.5, 0.1612], ["Si", 0.5, 0.8333, 0.1612], ["Si", 0.5, 0.3333, 0.1612], ["Si", 0.6667, 0.6667, 0.1612], ["Si", 0.8333, 0.0, 0.1612], ["Si", 0.6667, 0.1667, 0.1612], ["Si", 0.8333, 0.5, 0.1612], ["Si", 0.0, 0.8333, 0.1612], ["Si", 0.0, 0.3333, 0.1612], ["C", 1.0, 0.5, 0.1745], ["C", 0.1667, 0.8333, 0.1745], ["C", 0.0, 0.0, 0.1745], ["C", 0.1667, 0.3333, 0.1745], ["C", 0.3333, 0.6667, 0.1745], ["C", 0.3333, 0.1667, 0.1745], ["C", 0.5, 0.5, 0.1745], ["C", 0.6667, 0.8333, 0.1745], ["C", 0.5, 1.0, 0.1745], ["C", 0.6667, 0.3333, 0.1745], ["C", 0.8333, 0.6667, 0.1745], ["C", 0.8333, 0.1667, 0.1745], ["Si", 1.0, 0.5, 0.2149], ["Si", 0.1667, 0.8333, 0.2149], ["Si", 0.0, 0.0, 0.2149], ["Si", 0.1667, 0.3333, 0.2149], ["Si", 0.3333, 0.6667, 0.2149], ["Si", 0.3333, 0.1667, 0.2149], ["Si", 0.5, 0.5, 0.2149], ["Si", 0.6667, 0.8333, 0.2149], ["Si", 0.5, 1.0, 0.2149], ["Si", 0.6667, 0.3333, 0.2149], ["Si", 0.8333, 0.6667, 0.2149], ["Si", 0.8333, 0.1667, 0.2149], ["C", 0.1667, 0.6667, 0.2284], ["C", 0.3333, 0.0, 0.2284], ["C", 0.1667, 0.1667, 0.2284], ["C", 0.3333, 0.5, 0.2284], ["C", 0.5, 0.8333, 0.2284], ["C", 0.5, 0.3333, 0.2284], ["C", 0.6667, 0.6667, 0.2284], ["C", 0.8333, 0.0, 0.2284], ["C", 0.6667, 0.1667, 0.2284], ["C", 0.8333, 0.5, 0.2284], ["C", 0.0, 0.8333, 0.2284], ["C", 0.0, 0.3333, 0.2284], ["H", 0.1667, 0.6667, 0.2512], ["H", 0.3333, 0.0, 0.2512], ["H", 0.1667, 0.1667, 0.2512], ["H", 0.3333, 0.5, 0.2512], ["H", 0.5, 0.8333, 0.2512], ["H", 0.5, 0.3333, 0.2512], ["H", 0.6667, 0.6667, 0.2512], ["H", 0.8333, 0.0, 0.2512], ["H", 0.6667, 0.1667, 0.2512], ["H", 0.8333, 0.5, 0.2512], ["H", 0.0, 0.8333, 0.2512], ["H", 0.0, 0.3333, 0.2512], ["O", 0.0029, 0.5198, 0.9653], ["Nb", 0.4497, 0.1333, 0.884], ["O", 0.6128, 0.6258, 0.8631], ["Dy", 0.796, 0.2937, 0.8665], ["N", 0.3476, 0.5178, 0.6665], ["O", 0.4759, 0.4688, 0.9634], ["O", 0.1511, 0.5981, 0.8008], ["Nb", 0.4439, 0.0211, 0.7481], ["N", 0.4479, 0.3041, 0.8875], ["O", 0.7313, 0.8669, 0.7734], ["Nb", 0.3011, 0.8449, 0.6517], ["N", 0.2346, 0.286, 0.7865], ["O", 0.9968, 0.331, 0.669], ["N", 0.5122, 0.9879, 0.9614], ["N", 0.8692, 0.4075, 0.9129], ["O", 0.4519, 0.3125, 0.6731], ["O", 0.9482, 0.9197, 0.9168], ["Nb", 0.8024, 0.6477, 0.8715], ["N", 0.5055, 0.5061, 0.6229], ["Nb", 0.956, 0.1454, 0.6467], ["Nb", 0.5045, 0.6897, 0.6494], ["Nb", 0.0941, 0.9372, 0.8339], ["O", 0.6462, 0.8164, 0.6197], ["N", 0.1229, 0.1228, 0.8448], ["O", 0.6701, 0.3664, 0.6186], ["Nb", 0.4473, 0.0067, 0.8169], ["N", 0.0705, 0.7449, 0.9183], ["Nb", 0.1076, 0.264, 0.8259], ["Nb", 0.3001, 0.1542, 0.6943], ["O", 0.4631, 0.1619, 0.7809], ["Nb", 0.3133, 0.347, 0.937], ["Nb", 0.4897, 0.8318, 0.9407], ["O", 0.158, 0.3243, 0.6201], ["O", 0.9023, 0.1535, 0.7395], ["O", 0.7971, 0.4931, 0.8552], ["Nb", 0.7529, 0.238, 0.9335], ["Dy", 0.5372, 0.1854, 0.6469], ["N", 0.4905, 0.8476, 0.6718], ["O", 0.3538, 0.4702, 0.9058], ["O", 0.8294, 0.1484, 0.9653], ["O", 0.9631, 0.1645, 0.7908], ["N", 0.8362, 0.1656, 0.6221], ["O", 0.1775, 0.6533, 0.8618], ["O", 0.0048, 0.7978, 0.8663], ["O", 0.298, 0.9598, 0.8608], ["O", 0.6919, 0.3254, 0.964], ["Nb", 0.3217, 0.3611, 0.6461], ["O", 0.9998, 0.5033, 0.6189], ["N", 0.559, 0.4861, 0.77], ["O", 0.6591, 0.6654, 0.6676], ["O", 0.312, 0.164, 0.9632], ["O", 0.4095, 0.894, 0.7801], ["Nb", 0.5611, 0.6674, 0.7698], ["O", 0.6558, 0.8757, 0.916], ["O", 0.1702, 0.186, 0.6682], ["N", 0.8086, 0.4807, 0.6683], ["O", 0.953, 0.274, 0.8426], ["O", 0.3531, 0.1933, 0.62], ["O", 0.1797, 0.1688, 0.9211], ["O", 0.3646, 0.7951, 0.908], ["Nb", 0.4327, 0.3254, 0.7907], ["O", 0.4316, 0.8425, 0.8337], ["Nb", 0.9185, 0.5837, 0.9356], ["O", 0.6758, 0.8458, 0.9658], ["O", 0.15, 0.6746, 0.6704], ["O", 0.2538, 0.9684, 0.8095], ["O", 0.4284, 0.1606, 0.7236], ["Nb", 0.4313, 0.4478, 0.8656], ["O", 0.8223, 0.0158, 0.6765], ["O", 0.4702, 0.3739, 0.8299], ["O", 0.9945, 0.0031, 0.9661], ["O", 0.2962, 0.8628, 0.7318], ["O", 0.3468, 0.687, 0.6214], ["Nb", 0.1078, 0.2537, 0.7523], ["O", 0.1816, 0.3481, 0.9642], ["N", 0.4191, 0.6454, 0.7954], ["O", 0.3611, 0.6755, 0.9653], ["O", 0.18, 0.8336, 0.6202], ["O", 0.4742, 0.9916, 0.6211], ["O", 0.295, 0.0071, 0.9121], ["O", 0.8393, 0.6732, 0.6188], ["Nb", 0.835, 0.9861, 0.9349], ["O", 0.6612, 0.0917, 0.7961], ["N", 0.615, 0.1537, 0.9034], ["O", 0.5603, 0.157, 0.8458], ["Nb", 0.2117, 0.7942, 0.8879], ["O", 0.6562, 0.1536, 0.6816], ["O", 0.9381, 0.8528, 0.8132], ["Nb", 0.6513, 0.9934, 0.693], ["Nb", 0.7806, 0.059, 0.7725], ["O", 0.1629, 0.869, 0.9666], ["O", 0.1837, 0.1742, 0.7257], ["Nb", 0.9875, 0.4925, 0.6586], ["O", 0.8428, 0.6594, 0.9651], ["O", 0.9944, 0.0227, 0.6212], ["O", 0.7742, 0.602, 0.9086], ["O", 0.4715, 0.6863, 0.7383], ["O", 0.6164, 0.015, 0.7351], ["O", 0.8656, 0.1474, 0.9144], ["N", 0.2707, 0.4513, 0.8439], ["Dy", 0.2746, 0.6688, 0.7582], ["Nb", 0.7072, 0.5486, 0.6454], ["N", 0.3111, 0.0005, 0.6723], ["Nb", 0.1369, 0.9775, 0.9363], ["Nb", 0.2896, 0.6322, 0.8267], ["O", 0.1579, 0.4369, 0.7436]]}, "structure_after_r2scan": {"lattice_angstrom": [[9.228, 5.328, 0.0], [-9.228, 5.328, 0.0], [0.0, 0.0, 46.861]], "sites_fractional": [["Si", 0.0009, 0.5005, 0.5837], ["Si", 0.1687, 0.8344, 0.585], ["Si", 0.9993, 0.004, 0.5859], ["Si", 0.1655, 0.3324, 0.5847], ["Si", 0.3356, 0.67, 0.5859], ["Si", 0.3363, 0.1705, 0.5856], ["Si", 0.5021, 0.5004, 0.5855], ["Si", 0.6645, 0.8323, 0.5853], ["Si", 0.4954, 0.9978, 0.5856], ["Si", 0.6668, 0.3398, 0.5839], ["Si", 0.8362, 0.6707, 0.5832], ["Si", 0.8314, 0.1661, 0.5856], ["C", 0.1681, 0.6674, 0.5717], ["C", 0.3328, 0.0018, 0.5717], ["C", 0.1676, 0.1675, 0.5718], ["C", 0.3338, 0.5016, 0.5728], ["C", 0.4997, 0.8349, 0.5716], ["C", 0.5003, 0.3357, 0.5707], ["C", 0.6674, 0.6673, 0.5714], ["C", 0.8314, 0.9995, 0.5719], ["C", 0.6643, 0.1681, 0.573], ["C", 0.8356, 0.5029, 0.5709], ["C", 0.0028, 0.8378, 0.5724], ["C", 0.9994, 0.333, 0.5716], ["Si", 0.1675, 0.6668, 0.5312], ["Si", 0.3332, 0.0004, 0.5314], ["Si", 0.1668, 0.1665, 0.5314], ["Si", 0.3335, 0.5003, 0.5316], ["Si", 0.4998, 0.8337, 0.5313], ["Si", 0.4997, 0.3337, 0.5309], ["Si", 0.6664, 0.6665, 0.5311], ["Si", 0.8329, 0.9997, 0.5315], ["Si", 0.6658, 0.1664, 0.5317], ["Si", 0.8335, 0.5003, 0.5307], ["Si", 0.0008, 0.8347, 0.5314], ["Si", 0.9999, 0.3328, 0.5312], ["C", 0.1667, 0.5, 0.5178], ["C", 0.3333, 0.8333, 0.5178], ["C", 0.1667, 1.0, 0.5178], ["C", 0.3333, 0.3333, 0.5178], ["C", 0.5, 0.6667, 0.5178], ["C", 0.5, 0.1667, 0.5178], ["C", 0.6667, 0.5, 0.5178], ["C", 0.8333, 0.8333, 0.5178], ["C", 0.6667, 1.0, 0.5178], ["C", 0.8333, 0.3333, 0.5178], ["C", 0.0, 0.6667, 0.5178], ["C", 0.0, 0.1667, 0.5178], ["Si", 0.1667, 0.5, 0.4773], ["Si", 0.3333, 0.8333, 0.4773], ["Si", 0.1667, 1.0, 0.4773], ["Si", 0.3333, 0.3333, 0.4773], ["Si", 0.5, 0.6667, 0.4773], ["Si", 0.5, 0.1667, 0.4773], ["Si", 0.6667, 0.5, 0.4773], ["Si", 0.8333, 0.8333, 0.4773], ["Si", 0.6667, 1.0, 0.4773], ["Si", 0.8333, 0.3333, 0.4773], ["Si", 0.0, 0.6667, 0.4773], ["Si", 0.0, 0.1667, 0.4773], ["C", 0.1667, 0.6667, 0.4639], ["C", 0.3333, 0.0, 0.4639], ["C", 0.1667, 0.1667, 0.4639], ["C", 0.3333, 0.5, 0.4639], ["C", 0.5, 0.8333, 0.4639], ["C", 0.5, 0.3333, 0.4639], ["C", 0.6667, 0.6667, 0.4639], ["C", 0.8333, 0.0, 0.4639], ["C", 0.6667, 0.1667, 0.4639], ["C", 0.8333, 0.5, 0.4639], ["C", 0.0, 0.8333, 0.4639], ["C", 0.0, 0.3333, 0.4639], ["Si", 0.1667, 0.6667, 0.4236], ["Si", 0.3333, 0.0, 0.4236], ["Si", 0.1667, 0.1667, 0.4236], ["Si", 0.3333, 0.5, 0.4236], ["Si", 0.5, 0.8333, 0.4236], ["Si", 0.5, 0.3333, 0.4236], ["Si", 0.6667, 0.6667, 0.4236], ["Si", 0.8333, 0.0, 0.4236], ["Si", 0.6667, 0.1667, 0.4236], ["Si", 0.8333, 0.5, 0.4236], ["Si", 0.0, 0.8333, 0.4236], ["Si", 0.0, 0.3333, 0.4236], ["C", 1.0, 0.5, 0.4103], ["C", 0.1667, 0.8333, 0.4103], ["C", 0.0, 0.0, 0.4103], ["C", 0.1667, 0.3333, 0.4103], ["C", 0.3333, 0.6667, 0.4103], ["C", 0.3333, 0.1667, 0.4103], ["C", 0.5, 0.5, 0.4103], ["C", 0.6667, 0.8333, 0.4103], ["C", 0.5, 1.0, 0.4103], ["C", 0.6667, 0.3333, 0.4103], ["C", 0.8333, 0.6667, 0.4103], ["C", 0.8333, 0.1667, 0.4103], ["Si", 1.0, 0.5, 0.3699], ["Si", 0.1667, 0.8333, 0.3699], ["Si", 0.0, 0.0, 0.3699], ["Si", 0.1667, 0.3333, 0.3699], ["Si", 0.3333, 0.6667, 0.3699], ["Si", 0.3333, 0.1667, 0.3699], ["Si", 0.5, 0.5, 0.3699], ["Si", 0.6667, 0.8333, 0.3699], ["Si", 0.5, 1.0, 0.3699], ["Si", 0.6667, 0.3333, 0.3699], ["Si", 0.8333, 0.6667, 0.3699], ["Si", 0.8333, 0.1667, 0.3699], ["C", 0.1667, 0.6667, 0.3564], ["C", 0.3333, 0.0, 0.3564], ["C", 0.1667, 0.1667, 0.3564], ["C", 0.3333, 0.5, 0.3564], ["C", 0.5, 0.8333, 0.3564], ["C", 0.5, 0.3333, 0.3564], ["C", 0.6667, 0.6667, 0.3564], ["C", 0.8333, 0.0, 0.3564], ["C", 0.6667, 0.1667, 0.3564], ["C", 0.8333, 0.5, 0.3564], ["C", 0.0, 0.8333, 0.3564], ["C", 0.0, 0.3333, 0.3564], ["H", 0.1667, 0.6667, 0.3336], ["H", 0.3333, 0.0, 0.3336], ["H", 0.1667, 0.1667, 0.3336], ["H", 0.3333, 0.5, 0.3336], ["H", 0.5, 0.8333, 0.3336], ["H", 0.5, 0.3333, 0.3336], ["H", 0.6667, 0.6667, 0.3336], ["H", 0.8333, 0.0, 0.3336], ["H", 0.6667, 0.1667, 0.3336], ["H", 0.8333, 0.5, 0.3336], ["H", 0.0, 0.8333, 0.3336], ["H", 0.0, 0.3333, 0.3336], ["Si", 0.9977, 0.5, 0.9993], ["Si", 0.1658, 0.8377, 0.9999], ["Si", 0.998, 0.9994, 0.0013], ["Si", 0.1665, 0.3343, 1.0], ["Si", 0.3365, 0.6667, 0.0001], ["Si", 0.3311, 0.1649, 0.9986], ["Si", 0.4969, 0.494, 0.9987], ["Si", 0.6678, 0.8329, 0.0011], ["Si", 0.5019, 0.9977, 0.9985], ["Si", 0.6682, 0.3297, 0.9993], ["Si", 0.8318, 0.6623, 0.9993], ["Si", 0.8322, 0.1618, 0.0003], ["C", 0.1677, 0.6681, 0.0117], ["C", 0.3356, 0.0011, 0.0124], ["C", 0.1666, 0.167, 0.0132], ["C", 0.3335, 0.4991, 0.0132], ["C", 0.5007, 0.8327, 0.0138], ["C", 0.5001, 0.3299, 0.0121], ["C", 0.6643, 0.6626, 0.0121], ["C", 0.8332, 0.9986, 0.0144], ["C", 0.6667, 0.1639, 0.0131], ["C", 0.8316, 0.4975, 0.0135], ["C", 0.9971, 0.8313, 0.0135], ["C", 0.9992, 0.3326, 0.0124], ["Si", 0.1668, 0.6671, 0.0531], ["Si", 0.3344, 0.0006, 0.0532], ["Si", 0.1669, 0.1669, 0.0536], ["Si", 0.3336, 0.4999, 0.0535], ["Si", 0.5, 0.8335, 0.0537], ["Si", 0.5001, 0.3324, 0.0531], ["Si", 0.6659, 0.6653, 0.0532], ["Si", 0.8332, 0.9998, 0.0542], ["Si", 0.6663, 0.1659, 0.0534], ["Si", 0.8327, 0.4994, 0.0535], ["Si", 0.9991, 0.8325, 0.0537], ["Si", 0.9997, 0.3332, 0.0533], ["C", 0.1667, 0.5, 0.067], ["C", 0.3333, 0.8333, 0.067], ["C", 0.1667, 1.0, 0.067], ["C", 0.3333, 0.3333, 0.067], ["C", 0.5, 0.6667, 0.067], ["C", 0.5, 0.1667, 0.067], ["C", 0.6667, 0.5, 0.067], ["C", 0.8333, 0.8333, 0.067], ["C", 0.6667, 1.0, 0.067], ["C", 0.8333, 0.3333, 0.067], ["C", 0.0, 0.6667, 0.067], ["C", 0.0, 0.1667, 0.067], ["Si", 0.1667, 0.5, 0.1075], ["Si", 0.3333, 0.8333, 0.1075], ["Si", 0.1667, 1.0, 0.1075], ["Si", 0.3333, 0.3333, 0.1075], ["Si", 0.5, 0.6667, 0.1075], ["Si", 0.5, 0.1667, 0.1075], ["Si", 0.6667, 0.5, 0.1075], ["Si", 0.8333, 0.8333, 0.1075], ["Si", 0.6667, 1.0, 0.1075], ["Si", 0.8333, 0.3333, 0.1075], ["Si", 0.0, 0.6667, 0.1075], ["Si", 0.0, 0.1667, 0.1075], ["C", 0.1667, 0.6667, 0.1209], ["C", 0.3333, 0.0, 0.1209], ["C", 0.1667, 0.1667, 0.1209], ["C", 0.3333, 0.5, 0.1209], ["C", 0.5, 0.8333, 0.1209], ["C", 0.5, 0.3333, 0.1209], ["C", 0.6667, 0.6667, 0.1209], ["C", 0.8333, 0.0, 0.1209], ["C", 0.6667, 0.1667, 0.1209], ["C", 0.8333, 0.5, 0.1209], ["C", 0.0, 0.8333, 0.1209], ["C", 0.0, 0.3333, 0.1209], ["Si", 0.1667, 0.6667, 0.1612], ["Si", 0.3333, 0.0, 0.1612], ["Si", 0.1667, 0.1667, 0.1612], ["Si", 0.3333, 0.5, 0.1612], ["Si", 0.5, 0.8333, 0.1612], ["Si", 0.5, 0.3333, 0.1612], ["Si", 0.6667, 0.6667, 0.1612], ["Si", 0.8333, 0.0, 0.1612], ["Si", 0.6667, 0.1667, 0.1612], ["Si", 0.8333, 0.5, 0.1612], ["Si", 0.0, 0.8333, 0.1612], ["Si", 0.0, 0.3333, 0.1612], ["C", 1.0, 0.5, 0.1745], ["C", 0.1667, 0.8333, 0.1745], ["C", 0.0, 0.0, 0.1745], ["C", 0.1667, 0.3333, 0.1745], ["C", 0.3333, 0.6667, 0.1745], ["C", 0.3333, 0.1667, 0.1745], ["C", 0.5, 0.5, 0.1745], ["C", 0.6667, 0.8333, 0.1745], ["C", 0.5, 1.0, 0.1745], ["C", 0.6667, 0.3333, 0.1745], ["C", 0.8333, 0.6667, 0.1745], ["C", 0.8333, 0.1667, 0.1745], ["Si", 1.0, 0.5, 0.2149], ["Si", 0.1667, 0.8333, 0.2149], ["Si", 0.0, 0.0, 0.2149], ["Si", 0.1667, 0.3333, 0.2149], ["Si", 0.3333, 0.6667, 0.2149], ["Si", 0.3333, 0.1667, 0.2149], ["Si", 0.5, 0.5, 0.2149], ["Si", 0.6667, 0.8333, 0.2149], ["Si", 0.5, 1.0, 0.2149], ["Si", 0.6667, 0.3333, 0.2149], ["Si", 0.8333, 0.6667, 0.2149], ["Si", 0.8333, 0.1667, 0.2149], ["C", 0.1667, 0.6667, 0.2284], ["C", 0.3333, 0.0, 0.2284], ["C", 0.1667, 0.1667, 0.2284], ["C", 0.3333, 0.5, 0.2284], ["C", 0.5, 0.8333, 0.2284], ["C", 0.5, 0.3333, 0.2284], ["C", 0.6667, 0.6667, 0.2284], ["C", 0.8333, 0.0, 0.2284], ["C", 0.6667, 0.1667, 0.2284], ["C", 0.8333, 0.5, 0.2284], ["C", 0.0, 0.8333, 0.2284], ["C", 0.0, 0.3333, 0.2284], ["H", 0.1667, 0.6667, 0.2512], ["H", 0.3333, 0.0, 0.2512], ["H", 0.1667, 0.1667, 0.2512], ["H", 0.3333, 0.5, 0.2512], ["H", 0.5, 0.8333, 0.2512], ["H", 0.5, 0.3333, 0.2512], ["H", 0.6667, 0.6667, 0.2512], ["H", 0.8333, 0.0, 0.2512], ["H", 0.6667, 0.1667, 0.2512], ["H", 0.8333, 0.5, 0.2512], ["H", 0.0, 0.8333, 0.2512], ["H", 0.0, 0.3333, 0.2512], ["O", 0.9848, 0.5013, 0.965], ["Nb", 0.4329, 0.0937, 0.8825], ["O", 0.5888, 0.5707, 0.8593], ["Dy", 0.7753, 0.2449, 0.8679], ["N", 0.3484, 0.5106, 0.6667], ["O", 0.4741, 0.4669, 0.9638], ["O", 0.117, 0.5377, 0.8025], ["Nb", 0.4071, 0.9673, 0.7492], ["N", 0.4402, 0.2696, 0.8859], ["O", 0.701, 0.8109, 0.7739], ["Nb", 0.3037, 0.8353, 0.6504], ["N", 0.1963, 0.2351, 0.7853], ["O", 0.9997, 0.3252, 0.669], ["N", 0.5137, 0.9887, 0.9612], ["N", 0.8373, 0.3728, 0.9135], ["O", 0.4466, 0.2955, 0.6748], ["O", 0.9473, 0.9068, 0.9179], ["Nb", 0.7908, 0.6098, 0.8634], ["N", 0.5049, 0.5014, 0.6231], ["Nb", 0.9556, 0.1384, 0.6467], ["Nb", 0.5069, 0.6816, 0.6494], ["Nb", 0.0624, 0.8753, 0.8361], ["O", 0.6464, 0.814, 0.6197], ["N", 0.083, 0.0597, 0.8423], ["O", 0.6684, 0.3612, 0.6191], ["Nb", 0.4003, 0.9464, 0.8187], ["N", 0.0625, 0.6993, 0.9202], ["Nb", 0.0745, 0.2094, 0.8246], ["Nb", 0.2908, 0.1332, 0.6944], ["O", 0.4121, 0.0965, 0.7836], ["Nb", 0.3122, 0.3416, 0.9388], ["Nb", 0.4865, 0.8286, 0.9405], ["O", 0.1628, 0.3225, 0.6203], ["O", 0.8614, 0.0897, 0.7367], ["O", 0.7881, 0.4472, 0.8528], ["Nb", 0.7241, 0.2111, 0.9353], ["Dy", 0.5379, 0.1787, 0.6478], ["N", 0.4969, 0.844, 0.6713], ["O", 0.3521, 0.4499, 0.9049], ["O", 0.8257, 0.1436, 0.9651], ["O", 0.9296, 0.1129, 0.7882], ["N", 0.8384, 0.1622, 0.6221], ["O", 0.1665, 0.6096, 0.8645], ["O", 0.0091, 0.7559, 0.87], ["O", 0.2765, 0.9243, 0.8573], ["O", 0.678, 0.3193, 0.9641], ["Nb", 0.3228, 0.3522, 0.6468], ["O", 0.0004, 0.498, 0.6188], ["N", 0.5259, 0.4308, 0.7701], ["O", 0.6616, 0.6615, 0.6676], ["O", 0.3124, 0.1638, 0.9631], ["O", 0.3726, 0.8399, 0.7814], ["Nb", 0.5277, 0.6124, 0.7706], ["O", 0.6495, 0.8578, 0.9162], ["O", 0.1696, 0.1776, 0.6677], ["N", 0.8143, 0.4807, 0.6679], ["O", 0.9185, 0.2148, 0.8407], ["O", 0.3558, 0.1888, 0.6202], ["O", 0.1783, 0.1646, 0.9211], ["O", 0.3636, 0.7922, 0.9077], ["Nb", 0.3933, 0.2695, 0.7905], ["O", 0.4017, 0.791, 0.8342], ["Nb", 0.8906, 0.5574, 0.935], ["O", 0.6731, 0.8434, 0.966], ["O", 0.1553, 0.6667, 0.6693], ["O", 0.1923, 0.8804, 0.8084], ["O", 0.3929, 0.113, 0.7261], ["Nb", 0.4088, 0.4053, 0.8659], ["O", 0.8232, 0.01, 0.6755], ["O", 0.4264, 0.3124, 0.829], ["O", 0.9916, 0.0033, 0.9661], ["O", 0.2636, 0.8091, 0.7329], ["O", 0.3471, 0.6832, 0.6214], ["Nb", 0.0688, 0.2018, 0.751], ["O", 0.1777, 0.3449, 0.9643], ["N", 0.3902, 0.5897, 0.7973], ["O", 0.3592, 0.6746, 0.9649], ["O", 0.1803, 0.8282, 0.6199], ["O", 0.4766, 0.9892, 0.621], ["O", 0.2621, 0.9765, 0.9083], ["O", 0.8407, 0.6709, 0.6187], ["Nb", 0.8283, 0.9741, 0.935], ["O", 0.6288, 0.0382, 0.7938], ["N", 0.5911, 0.1154, 0.9038], ["O", 0.5387, 0.1054, 0.8454], ["Nb", 0.1903, 0.7552, 0.8891], ["O", 0.6524, 0.1461, 0.6841], ["O", 0.868, 0.7446, 0.8273], ["Nb", 0.6542, 0.987, 0.694], ["Nb", 0.7427, 0.0014, 0.7711], ["O", 0.1605, 0.8676, 0.9657], ["O", 0.1561, 0.1371, 0.7241], ["Nb", 0.9912, 0.4863, 0.6584], ["O", 0.8325, 0.651, 0.9644], ["O", 0.9951, 0.0179, 0.6209], ["O", 0.7797, 0.5916, 0.9027], ["O", 0.4312, 0.6276, 0.74], ["O", 0.5839, 0.9707, 0.7355], ["O", 0.8497, 0.1274, 0.9135], ["N", 0.2342, 0.3929, 0.8441], ["Dy", 0.2398, 0.6139, 0.7599], ["Nb", 0.7107, 0.545, 0.6452], ["N", 0.3107, 0.9905, 0.6714], ["Nb", 0.133, 0.9779, 0.9364], ["Nb", 0.2556, 0.5744, 0.8282], ["O", 0.111, 0.3843, 0.7441]]}, "definitions": "The barrier for holes is the channel's valence edge less the insulator's, and that for electrons is the insulator's conduction edge less the channel's. By our own rule, the glass's valence edge passes over one filled level for every 20 anions, which in oxides usually puts it 0.2 to 0.7 eV under the highest, and with nitrogen can put it further. Its conduction edge passes over up to as many empty levels that are spread over fewer than ten atoms.", "run_times": ["r²SCAN and HSE06 on the channel's crystal in our DFT code (8 atoms): 8 s on 16 vCPUs (Intel Xeon).", "melt, quench and vibrations of the glass with PET-MAD, 6 runs (102 atoms): 1,479 to 1,631 s each on 4 vCPUs (AMD EPYC).", "r²SCAN relaxation of the glass in our DFT code, 6 runs (102 atoms): 227 to 1,073 s each on 16 vCPUs (AMD EPYC, Intel Xeon).", "levels of the glass in our DFT code, once with HSE06 and twice with dielectric-dependent PBE0, 6 runs (102 atoms): 293 to 530 s each on 16 vCPUs (AMD EPYC, Intel Xeon).", "melt and quench of the insulator on the channel with PET-MAD, 10 runs (274 atoms): 668 to 3,452 s each on 16 vCPUs (AMD EPYC, Intel Xeon).", "r²SCAN relaxation of the stack in our DFT code, 10 runs (370 atoms): 207 to 444 s each on 16 vCPUs (AMD EPYC, Intel Xeon)."]}